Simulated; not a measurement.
{"material": "amorphous Ge₃₄As₂₉Se₃₇", "family": "selector and phase-change alloys", "design": {"base": "Ge", "second": "Se", "second_percent": 37, "third": "As", "third_percent": 29, "fourth": null, "fourth_percent": 0}, "nominal_atomic_percent": {"As": 29.0, "Ge": 34.0, "Se": 37.0}, "method": "One cell of this glass, which learned potentials quenched from the melt and DFT then relaxed. One cell's values scatter about the glass's. The melts were cooled under a load, which was chosen to bring six trial glasses near their measured densities. So fast a quench leaves more disorder than a real glass has, and the composition may really crystallise or unmix. VASP then calculated the cells in r²SCAN+rVV10 at one k-point, without spin. A cell counts as relaxed if no force is over 0.15 eV/Å. A learned potential proposes how the ions follow a strain or a field, and directions in which it slides are pinned. That can leave one cell's modulus a fifth too high. The moduli are Voigt's averages, an upper bound. Neighbours are counted within 0.4 Å of the sum of their covalent radii but not across four-membered rings, and their means are over the atoms. The mean bond length averages each kind of bond's median. The formation energy is from the elements' crystals and molecules, whose runs had their own cutoff and k-meshes, with no correction. The electrons' responses are plain r²SCAN's. The spectrum is of independent electrons on a finer mesh, with the empty bands raised by HSE06's shift. Tauc's line is fitted where α is 100,000 to 400,000 per cm. The index is at 1550 nm, from that spectrum alone. The index leaves out the defects' absorption, below the Tauc gap or under 0.25 eV in r²SCAN. A nearly gapless cell's index can be a fifth from the others'.", "check_against_measurements": {"summary": "Against measurements on chalcogenide films and glasses, this method's mean error, and its root-mean-square error in a change, were: density 3% low and 4% (32 cases, and 1 with no value); Young's modulus 14% low and 20% (32 cases); index 7% high and 11% (18 cases); dielectric constant κ 4% high and 24% (8 cases, and 2 with no value); Tauc gap 22% low and 29% (27 cases). Over amorphous materials of all sorts, they were 1% high and 2% for 50 bond lengths, and 1% high and 13% for 53 coordination numbers. Between like materials the Tauc gap did no better than predicting no change. There were too few cases to judge dielectric constant κ. No formation energy or thermal conductivity was compared.", "properties": {"density": {"bar": "met", "least_change_taken_as_resolved": "10%"}, "Young's modulus": {"bar": "missed, with an error in a change of 20%, against a bar of 13% and 44% for predicting no change", "least_change_taken_as_resolved": "22%"}, "refractive index": {"bar": "missed, with an error in a change of 11%, against a bar of 3.5% and 22% for predicting no change", "least_change_taken_as_resolved": "13%"}, "mean bond length": {"bar": "missed, with an error in a change of 2.7% among films, against a bar of 2% and 22% for predicting no change", "least_change_taken_as_resolved": "4%"}, "mean coordination number": {"bar": "missed, with an error in a change of 13% (15% among films), against a bar of 10% and 69% for predicting no change", "least_change_taken_as_resolved": "17%"}}, "failed": {"Tauc gap, between like materials": "an error in a change of 29%, against a bar of 9% and 24% for predicting no change"}}, "atoms_in_the_cell": {"As": 30, "Ge": 35, "Se": 38}, "density_g_per_cm3": 4.608, "youngs_modulus_gpa": 27.61, "mean_coordination": 2.99, "mean_bond_length_angstrom": 2.453, "formation_energy_ev_per_atom": -0.054, "static_dielectric_constant": 13.093, "refractive_index": 3.398, "tauc_gap_ev": 0.831, "bulk_modulus_gpa": 20.107, "shear_modulus_gpa": 10.86, "electronic_dielectric_constant": 9.962, "hse06_gap_between_levels_at_gamma_ev": 1.015, "failures": [], "structure_from_the_learned_potential": {"cubic_cell_side_angstrom": 14.094, "positions_angstrom": {"As": [[3.048, 7.815, 1.962], [7.449, 14.036, 7.986], [12.592, 3.882, 4.755], [5.91, 13.88, 9.911], [3.678, 13.94, 8.777], [11.547, 2.078, 11.19], [4.601, 13.911, 4.804], [1.116, 0.588, 3.503], [2.405, 6.691, 11.114], [9.125, 3.518, 8.56], [11.743, 8.364, 7.256], [6.033, 10.136, 3.68], [2.562, 6.107, 7.729], [9.513, 1.487, 9.984], [4.683, 4.199, 13.06], [12.59, 5.238, 2.684], [0.908, 5.009, 2.35], [4.082, 2.109, 2.641], [4.529, 10.697, 10.473], [6.425, 9.115, 9.992], [3.811, 3.012, 11.053], [5.474, 8.806, 14.004], [1.151, 6.796, 0.695], [2.175, 1.11, 1.331], [4.211, 2.114, 7.846], [6.859, 10.186, 1.385], [2.887, 1.677, 4.832], [5.835, 2.306, 9.782], [3.936, 4.553, 2.274], [8.342, 10.657, 9.521]], "Ge": [[6.843, 12.459, 0.439], [2.446, 5.397, 13.218], [6.886, 12.523, 4.268], [9.594, 2.359, 6.379], [7.43, 11.667, 7.476], [11.205, 7.727, 11.038], [0.513, 6.853, 5.611], [7.904, 1.822, 12.02], [3.375, 5.235, 4.536], [12.611, 2.798, 9.102], [12.474, 13.897, 11.043], [4.303, 10.704, 12.891], [1.551, 12.194, 3.806], [8.169, 9.395, 4.723], [2.696, 9.015, 10.113], [2.096, 10.109, 1.585], [10.855, 0.103, 6.505], [9.434, 8.521, 13.259], [3.884, 12.572, 6.691], [9.417, 8.798, 8.221], [5.906, 1.054, 6.451], [6.442, 5.669, 11.949], [3.79, 5.158, 9.732], [9.303, 9.74, 1.323], [7.104, 8.127, 12.241], [12.869, 1.713, 3.52], [0.691, 6.169, 9.339], [7.251, 4.882, 5.034], [13.027, 7.967, 9.37], [13.325, 11.725, 8.419], [0.698, 3.019, 0.953], [6.403, 4.755, 2.618], [10.211, 13.115, 13.805], [0.76, 13.802, 8.154], [8.961, 4.605, 0.679]], "Se": [[10.638, 9.919, 11.759], [12.66, 10.404, 6.517], [5.367, 10.688, 6.756], [9.11, 11.396, 5.723], [11.453, 14.055, 4.09], [7.388, 13.823, 2.225], [3.491, 11.852, 2.482], [9.856, 8.535, 3.278], [10.199, 3.909, 4.633], [9.276, 6.982, 9.795], [11.32, 12.485, 9.465], [12.624, 2.05, 1.187], [10.454, 11.776, 1.718], [1.299, 4.369, 5.41], [7.301, 2.933, 1.438], [1.952, 10.409, 13.311], [13.018, 7.305, 3.812], [0.053, 10.749, 2.672], [3.366, 8.333, 7.95], [7.474, 2.22, 5.078], [9.741, 1.343, 13.797], [2.728, 7.616, 4.386], [6.074, 5.701, 9.559], [1.884, 11.42, 6.05], [8.46, 4.349, 12.21], [0.682, 14.085, 10.59], [0.672, 3.767, 9.403], [11.288, 4.589, 8.371], [4.781, 12.96, 13.525], [7.914, 7.88, 6.545], [5.075, 5.042, 6.167], [8.319, 12.18, 12.664], [13.019, 1.303, 7.211], [12.439, 12.75, 13.107], [0.834, 3.657, 12.774], [7.292, 6.465, 1.206], [0.181, 9.93, 10.043], [11.031, 6.716, 13.209]]}}, "structure_relaxed_by_dft": {"cubic_cell_side_angstrom": 14.107, "positions_angstrom": {"As": [[3.041, 7.856, 1.901], [7.435, 14.051, 8.096], [12.506, 3.83, 4.676], [5.874, 13.85, 10.027], [3.633, 13.898, 8.847], [11.555, 2.22, 11.131], [4.571, 13.936, 4.883], [1.167, 0.634, 3.586], [2.448, 6.709, 11.194], [9.088, 3.587, 8.401], [11.707, 8.271, 7.198], [6.065, 10.046, 3.658], [2.562, 6.174, 7.789], [9.564, 1.587, 9.872], [4.717, 4.199, 13.13], [12.554, 5.229, 2.62], [0.879, 5.022, 2.353], [4.133, 2.202, 2.894], [4.741, 10.743, 10.447], [6.528, 9.105, 10.017], [3.833, 2.995, 11.15], [5.483, 8.834, 14.013], [1.14, 6.774, 0.644], [2.317, 1.164, 1.477], [4.139, 2.078, 7.954], [6.901, 10.163, 1.395], [2.83, 1.725, 5.032], [5.826, 2.276, 9.871], [4.01, 4.622, 2.341], [8.477, 10.642, 9.534]], "Ge": [[6.905, 12.446, 0.481], [2.439, 5.35, 13.217], [6.778, 12.451, 4.271], [9.554, 2.285, 6.27], [7.436, 11.676, 7.558], [11.23, 7.645, 10.996], [0.515, 6.906, 5.575], [7.939, 1.852, 11.853], [3.333, 5.296, 4.561], [12.587, 2.901, 9.027], [12.446, 14.025, 10.962], [4.396, 10.745, 12.846], [1.556, 12.223, 3.863], [8.218, 9.444, 4.718], [2.72, 9.162, 10.192], [2.141, 10.168, 1.539], [10.859, 0.066, 6.538], [9.471, 8.5, 13.246], [3.854, 12.546, 6.744], [9.456, 8.746, 8.23], [5.88, 1.05, 6.559], [6.446, 5.677, 11.992], [3.742, 5.153, 9.8], [9.359, 9.742, 1.296], [7.137, 8.134, 12.285], [12.889, 1.644, 3.53], [0.738, 6.245, 9.422], [7.26, 4.831, 5.212], [13.021, 7.98, 9.304], [13.128, 11.724, 8.374], [0.727, 2.994, 0.989], [6.491, 4.795, 2.744], [10.224, 13.1, 13.746], [0.651, 13.735, 8.058], [8.989, 4.516, 0.662]], "Se": [[10.779, 9.851, 11.775], [12.46, 10.384, 6.456], [5.372, 10.683, 6.863], [8.997, 11.57, 5.649], [11.656, 13.875, 4.172], [7.502, 13.744, 2.337], [3.503, 11.876, 2.548], [9.958, 8.643, 3.309], [10.154, 3.581, 4.289], [9.242, 6.944, 9.799], [11.174, 12.686, 9.431], [12.71, 1.905, 1.169], [10.535, 11.77, 1.648], [1.229, 4.456, 5.42], [7.293, 2.917, 1.536], [2.02, 10.467, 13.274], [12.982, 7.273, 3.802], [0.096, 10.8, 2.641], [3.488, 8.355, 8.008], [7.378, 2.161, 5.054], [9.679, 1.299, 13.74], [2.72, 7.718, 4.335], [6.032, 5.746, 9.63], [1.874, 11.333, 6.066], [8.468, 4.341, 12.166], [0.65, 0.002, 10.489], [0.634, 3.831, 9.363], [11.262, 4.641, 8.163], [4.822, 12.985, 13.645], [7.882, 7.96, 6.542], [5.033, 5.1, 6.199], [8.331, 12.091, 12.666], [13.009, 1.377, 7.176], [12.442, 12.827, 13.009], [0.873, 3.566, 12.804], [7.465, 6.457, 1.293], [14.029, 10.063, 9.923], [11.019, 6.639, 13.175]]}}, "run_times": ["melt and quench on a learned NEP in LAMMPS, and an anneal on PET-MAD-S 1.6, 6 runs (97 to 103 atoms): 898 to 1,317 s each on 4 vCPUs (AMD EPYC, Intel Xeon).", "r²SCAN+rVV10 relaxation in VASP, 6 runs (97 to 103 atoms): 336 to 1,384 s each on 16 vCPUs (AMD EPYC, Intel Xeon).", "r²SCAN response to a field in VASP, 4 runs (97 to 103 atoms): 1,528 to 2,965 s each on 16 vCPUs (AMD EPYC, Intel Xeon).", "r²SCAN+rVV10 force constants in VASP, 4 runs (97 to 103 atoms): 422 to 604 s each on 16 vCPUs (AMD EPYC).", "r²SCAN+rVV10 elastic constants in VASP, 6 runs (97 to 103 atoms): 577 to 1,021 s each on 16 vCPUs (AMD EPYC, Intel Xeon).", "HSE06 levels in VASP, 4 runs (97 to 103 atoms): 107 to 213 s each on 16 vCPUs (AMD EPYC, Intel Xeon).", "r²SCAN optical spectrum in VASP, 4 runs (97 to 103 atoms): 375 to 572 s each on 16 vCPUs (AMD EPYC)."]}